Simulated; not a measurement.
{"formula": "La2Nb2Ge2N", "space_group": "I4/mmm", "property": "Bader charges", "method": {"name": "r²SCAN, with Bader's analysis of the density", "program": "our DFT code", "known_error": "In our tests on over 100 crystals, our DFT code's and VASP's mean charges of an element differed by 0.01 e in the median, and by about 0.3 e at most, in perchlorates, where our DFT code's match a calculation with all the electrons."}, "notes": ["A Bader charge is not an oxidation state: in a salt it's usually smaller, and in an alloy it also counts how the atoms share the space.", "Our own script averages the atoms' charges, and gives any maximum of the density on a bond between two like atoms of a non-metal or metalloid to those atoms.", "Electrons between the atoms, as in an electride, count as an atom's unless the density has a maximum there."], "caution": "The crystal's structure or ground state is in some doubt; see the notes after the results.", "structure": {"cell": {"a": 4.251, "c": 16.224}, "sites": [["La", "4e", 0, 0, 0.1696], ["Nb", "4c", 0, 0.5, 0], ["Ge", "4e", 0, 0, 0.3824], ["N", "2a", 0, 0, 0]], "relaxed_in": "r²SCAN", "starting_structure": "a calculated one from the Alexandria database"}, "values": {"mean_charges_e": {"La": 1.28, "Nb": 1.16, "Ge": -1.57, "N": -1.74}, "mean_basin_volumes_Å3": {"La": 25.0, "Nb": 15.0, "Ge": 27.6, "N": 11.3}}, "ground_state": {"method": "r²SCAN", "program": "our DFT code", "energy_above_hull_meV_per_atom": 31, "magnetic_order": "ferromagnetic", "kind_of_order_is_decided_in_this_method": false}, "notes_on_the_results": {"notes": ["The remaining notes are on the crystal's structure and ground state.", "The magnetic order is undecided, since a rougher run with opposed spins, which are slight within the atomic spheres, ended near or below parallel spins and wasn't followed up. DFT often gives a metal weak moments that the real one lacks, so this one's may not be real."]}, "run_times": {"this_property": ["Our DFT code, r²SCAN single point with Bader charges (7 atoms, 576 k-points, spin-polarised): 88 s on 4 vCPUs (AMD EPYC)."]}}